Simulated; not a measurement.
{"formula": "Ag2Au5Zn2In", "space_group": "P4/mbm", "property": "plasma frequency and Fermi velocity", "method": {"name": "r²SCAN", "program": "The DFT code and BoltzTraP2 26.3.1", "known_error": "In our tests on 28 metals, its plasma frequencies missed the measured ones by 13% in the median and were mostly too high, most of all in the magnets Fe and FeSn, at 1.7 and 2.6 times the measured."}, "notes": ["BoltzTraP2 interpolated the bands from 7200 irreducible k-points. The sums over the Fermi surface are at 300 K, without spin–orbit coupling. The plasma frequency is Drude's, unscreened. All electrons are taken to have one mean free path λ, which isn't calculated. Correlations that make electrons heavier are left out."], "structure": {"cell": {"a": 9.481, "c": 3.978}, "sites": [["Ag", "4g", 0.1659, 0.6659, 0], ["Au", "2c", 0, 0.5, 0.5], ["Au", "8j", 0.0994, 0.1906, 0.5], ["Zn", "4g", 0.3737, 0.8737, 0], ["In", "2a", 0, 0, 0]], "relaxed_in": "r²SCAN", "starting_structure": "a calculated one from the Alexandria database"}, "values": {"plasma_frequency_eV": 6.43, "rms_fermi_velocity_1e5_m_per_s": 10.4, "resistivity_times_mean_free_path_1e-16_ohm_m2": 12.9, "lowest_plasma_frequency_eV": 5.93, "highest_plasma_frequency_eV": 7.32, "resistivity_times_mean_free_path_along_best_axis_1e-16_ohm_m2": 10.6, "resistivity_times_mean_free_path_along_worst_axis_1e-16_ohm_m2": 14.5}, "ground_state": {"method": "r²SCAN", "program": "dft", "energy_above_hull_meV_per_atom": 68, "magnetic_order": "none"}, "notes_on_the_results": {"notes": ["The plasma frequency is 5.93 eV in the ab plane and 7.32 along c, with a root mean square of 6.43. On their own k-mesh, these sums have 0.26 states per eV and atom at the Fermi level.", "The resistivity times λ is 14.5 × 10⁻¹⁶ Ω m² in the ab plane and 10.6 along c, with a harmonic mean of 12.9."]}, "run_times": {"this_property": ["r²SCAN single point with band energies, 30 runs (20 atoms, 126 k-points): from 32 s (bands at 36 k-points) to 2.6 min (bands at 320 k-points) on 16 vCPUs (Intel Xeon), summing to 45 min.", "BoltzTraP2, band interpolation and Boltzmann transport, 6 runs (20 atoms, 8 bands): from 8 s (72 irreducible k-points) to 63 s (2,704 irreducible k-points) on 4 vCPUs (AMD EPYC), summing to 1.9 min.", "BoltzTraP2, band interpolation and Boltzmann transport (20 atoms, 8 bands, 7,200 irreducible k-points): 3.4 min on 32 vCPUs (Intel Xeon).", "Together these used 14 vCPU-hours."]}}